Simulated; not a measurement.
{"property": "formation energy and charge levels of a defect in a 2D semiconductor or insulator", "host": "monolayer MoS₂ (2H) under 2% biaxial compression", "formula": "MoS2", "defect": "an adatom of Pt", "symbol": "Pt_ad", "series": ["Adatoms on monolayer MoS₂ under 2% biaxial compression, with what is put in changing", "Pt_ad in monolayer MoS₂, with the biaxial strain changing"], "method": "Plane-wave PAW DFT in our DFT code, on a free-standing monolayer that repeats only in its plane, with no symmetry and no vibrations. r²SCAN+rVV10 made 94 rough relaxations in a cell of 48 sites at one k-point, from different sites, remade bonds, random moves and net spins, and from the lowest neutral shapes among 120 relaxations in a learned potential. The search had no starts from the learned potential PET-MAD. In 3,051 other cases its starts gave a neutral form over 0.1 eV (4% of a typical gap) below the other first starts' in 1.0%, and such a form of another defect in 2.4%. That test covered only neutral states. r²SCAN+rVV10 relaxed the lowest few at each charge in the main cell of 108 sites at Γ, and HSE06, which has no dispersion here, relaxed the lowest few of those, and each charge's shape at the next. r²SCAN+rVV10 also tried HSE06's lowest. rev-vdW-DF2 relaxed only r²SCAN+rVV10's lowest, or failing that HSE06's. Each of these three functionals has its own lattice, which is strained and held. Forces were brought under 0.025 eV/Å. The charges from −2 to +2 were tried. The screened hybrid is a single point on HSE06's structure. It is r²SCAN with a share of exact exchange that follows the sheet's calculated screening, from 6% at short range to 100% at long range. Spin–orbit coupling is only in the values that name it, which are single points with any moment along the normal. Each listed charge's lowest state in the main cell was tested by our DFT code's search for lower electronic states. A charged cell is corrected to a lone defect by our own form of the dielectric-slab correction (after Komsa and others, Phys. Rev. X 4, 031044), with r²SCAN+rVV10's static polarisabilities and the far atoms' potentials.", "lab_check_and_known_error": "This kind missed its lab check for levels, sites and ionisation energies, and passed it for the type of doping. The levels were measured by tunnelling in Mo and W dichalcogenides on substrates, while these sheets are free, and are themselves uncertain by 0.1 to 0.35 eV. With spin–orbit shifts added, HSE06's one-electron levels missed 21 measured depths by 0.30 eV on average (14% of the gap, against a mark of 10%), mostly by being shallower, and ordered 87% of clearly different pairs rightly. Its charge transition levels missed 12 by 0.29 eV (15%), the screened hybrid's by 0.27 (14%), and both ordered only 55% rightly. HSE06 had the measured type of doping in 24 of 26 cases, and the site, shape or spin in 10 of 14, some of them measured on thicker crystals, and two hosts' ionisation energies missed by 3% on average. Before doubtful measurements were set aside those were 25 of 29, 10 of 15 and, for three hosts, 6%. No formation energy was checked against a measurement. In r²SCAN+rVV10, and mostly in Mo and W dichalcogenides, a cell about twice as large moved formation energies and levels by 0.02 eV on average (under 1% of the mean energy or gap), though a shallow carrier's can move by 0.2. In that functional VASP repeated 49 formation energies to 0.02 eV on average (0.7% of their mean size), and 99 levels to under 0.01 eV (0.3% of the gap). In 59 cases from across this kind, a search with three times the starts found an HSE06 state that was over 0.1 eV lower (4% of a typical gap) at 10 of 195 charges, by up to 0.85 eV, though at none in a Mo or W dichalcogenide.", "definitions": "A defect counts as named while its guests stay near their sites and no other atom leaves its own by most of a bond. Other defects of the same atoms, such as swaps, weren't searched in full. Charge transition levels are thermodynamic, between the lowest shapes and spins found at each charge, and include the weakly screened energy of charging a sheet in vacuum. Of the band gaps, only the screened hybrid's and G₀W₀'s have that energy too, so a level just beyond another method's edge (a negative depth) can be inside a free sheet's gap. The screened hybrid's depths can be a few tenths of an eV too large, as its gap is mostly wider than G₀W₀'s and lacks spin–orbit coupling. A substrate or a dielectric would narrow the gap, and make donors and acceptors shallower. A carrier spreads over the cell if its mean weight on the outer half of the atoms is over 60% of that on all. A charge that is only such a carrier isn't counted, and a method that doesn't hold a charge has no value for its levels. A defect that is positive at mid-gap acts as a donor, and one that is negative as an acceptor, while a neutral one may still be a deep trap. There two charges are given where a level lies within 0.1 eV, and a neutral defect's spread carrier counts as given up. The screening length is 2π times the in-plane polarisability. One-electron levels are Kohn–Sham eigenvalues above that method's valence band, aligned by the far atoms with no charge correction. They're among the ten bands on either side of the last filled one, less those that spread over the cell. Without spin or spin–orbit coupling each holds two electrons. HSE06's solid reservoirs have r²SCAN+rVV10's cells, which are scaled to its own minimum unless they hold layers, chains or molecules. In a limit that is rich in one of the host's elements, the monolayer sets the other's, and no further compound is considered. A method in which the monolayer is unstable against its elements has no such limits. Heights count from the bent sheet, and nearest atoms are in Å from the defect's middle, with z along the normal. Moments are Hirshfeld's. A small v is a vacancy.", "notes": ["HSE06 suits metals poorly, so its formation energies that rest on metallic Pt are less sure, though the levels don't rest on that. In HSE06, r²SCAN+rVV10 and rev-vdW-DF2 that metal has a cohesion of about 4.9, 6.1 and 5.9 eV an atom.", "Pt_ad(+1) is counted, in r²SCAN+rVV10 and the runs that start from it, with another shape. There: One Pt lies 1.26 Å beyond the sheet's outer plane of atoms, in line with a site of Mo along the normal, with 3 S at 2.27 (×2) and 2.31 Å and 1 Mo at 2.80 Å.", "In HSE06 the level to the charge +2 lies well inside the valence band, and isn't listed.", "In HSE06 the level to the charge -2 lies well inside the conduction band, and isn't listed.", "In HSE06 the charge +1 is stable over less than 0.15 eV, which is within the method's error."], "host_values": {"lattice_constants_Å": {"HSE06": [3.087], "r²SCAN+rVV10": [3.109], "rev-vdW-DF2": [3.107]}, "bonds_in_HSE06_Å": {"Mo–S": [2.37]}, "band_gap_eV": {"HSE06": 2.5, "screened hybrid": 3.01, "r²SCAN+rVV10": 2.03, "rev-vdW-DF2": 1.81, "r²SCAN+rVV10 with spin–orbit coupling": 1.92}, "valence_band_from_the_vacuum_eV": {"HSE06": -6.28, "screened hybrid": -6.58, "r²SCAN+rVV10": -6.1, "rev-vdW-DF2": -6.07, "r²SCAN+rVV10 with spin–orbit coupling": -6.03}, "static_screening_length_in_r²SCAN+rVV10_Å": 41.1, "formation_energy_eV_per_formula_unit": {"HSE06": -2.88, "r²SCAN+rVV10": -2.73, "rev-vdW-DF2": -2.64}}, "formation_energy_when_neutral_eV": {"from fcc Pt": {"HSE06": 2.77, "r²SCAN+rVV10": 3.14, "rev-vdW-DF2": 2.96}}, "energy_released_as_the_free_neutral_atom_joins_the_sheet_eV": {"HSE06": 2.09, "r²SCAN+rVV10": 2.96, "rev-vdW-DF2": 2.94}, "charge_with_the_Fermi_level_at_mid_gap": {"HSE06": "0", "screened hybrid": "0", "r²SCAN+rVV10": "0", "rev-vdW-DF2": "0"}, "charges_stable_within_the_gap": {"HSE06": [1, 0], "screened hybrid": [1, 0, -1]}, "charge_transition_levels": [{"transition": "(+1/0)", "caution": "Some of these results are doubtful; see the notes after them.", "from_the_vacuum_eV": {"HSE06": -6.26, "screened hybrid": -6.38, "r²SCAN+rVV10": -6.33, "rev-vdW-DF2": -6.34, "r²SCAN+rVV10 with spin–orbit coupling": -6.28}, "above_the_valence_band_eV": {"HSE06": 0.03, "screened hybrid": 0.19, "r²SCAN+rVV10": -0.22, "rev-vdW-DF2": -0.28, "r²SCAN+rVV10 with spin–orbit coupling": -0.25}, "below_the_conduction_band_eV": {"HSE06": 2.47, "screened hybrid": 2.82, "r²SCAN+rVV10": 2.25, "rev-vdW-DF2": 2.09, "r²SCAN+rVV10 with spin–orbit coupling": 2.17}, "notes_on_the_results": {"caution": ["At the charge +1, r²SCAN+rVV10 has another shape or spin than HSE06, and rev-vdW-DF2 starts from that."]}}, {"transition": "(0/-1)", "from_the_vacuum_eV": {"HSE06": -3.76, "screened hybrid": -3.92, "r²SCAN+rVV10": -4.01, "rev-vdW-DF2": -4.15, "r²SCAN+rVV10 with spin–orbit coupling": -4.03}, "above_the_valence_band_eV": {"HSE06": 2.52, "screened hybrid": 2.65, "r²SCAN+rVV10": 2.09, "rev-vdW-DF2": 1.92, "r²SCAN+rVV10 with spin–orbit coupling": 2.0}, "below_the_conduction_band_eV": {"HSE06": -0.02, "screened hybrid": 0.36, "r²SCAN+rVV10": -0.07, "rev-vdW-DF2": -0.11, "r²SCAN+rVV10 with spin–orbit coupling": -0.08}}], "agreement_of_the_methods": "HSE06, r²SCAN+rVV10 and rev-vdW-DF2 agree on the sign of the formation energy from the elements, and span 0.37 eV, or 12% of the largest. HSE06, screened hybrid, r²SCAN+rVV10 and rev-vdW-DF2 agree on its charge at mid-gap. From the vacuum, the 4 functionals' (+1/0) levels span 0.12 eV, or 5% of HSE06's gap. From the vacuum, the 4 functionals' (0/-1) levels span 0.39 eV, or 16% of HSE06's gap.", "states": [{"charge": 1, "method": "HSE06", "net_spin_μB": 1, "structure": "One Pt lies 1.75 Å beyond the sheet's outer plane of atoms, bridging two atoms, with 2 S at 2.30 Å.", "largest_moments_μB": ["Pt 0.66", "S 0.07", "S 0.07", "Mo 0.06", "Mo 0.06"], "Bader_charges_e": ["Pt +0.31"], "one_electron_levels_in_the_gap_eV": {"HSE06": ["1.58: up, empty, 41% on Pt, 31% on S, 28% on Mo", "1.03: down, empty, 53% on Pt, 26% on S, 21% on Mo", "1.82: down, empty, 35% on Mo, 35% on S, 31% on Pt"], "r²SCAN+rVV10 with spin–orbit coupling": ["0.10: empty", "1.36: empty", "1.48: empty", "1.84: empty"]}, "charge_correction_eV": 0.92, "nearest_atoms": ["Pt 0.00 0.00 3.33", "S -1.49 -0.04 1.58", "S 1.50 -0.04 1.58", "S 0.00 2.68 1.55", "S 0.00 -2.73 1.57", "Mo 0.00 0.90 -0.03"], "next_states_found": [{"higher_by_eV": {"HSE06": 0.03}, "net_spin_μB": 1, "structure": "One Pt lies 1.38 Å beyond the sheet's outer plane of atoms, in line with a site of Mo along the normal, with 3 S at 2.30 (×2) and 2.38 Å and 1 Mo at 2.91 Å."}]}, {"charge": 0, "method": "HSE06", "net_spin_μB": 0, "structure": "One Pt lies 1.25 Å beyond the sheet's outer plane of atoms, in line with a site of Mo along the normal, with 3 S at 2.28 Å and 1 Mo at 2.75 Å.", "Bader_charges_e": ["Pt +0.05"], "one_electron_levels_in_the_gap_eV": {"HSE06": ["0.04: filled, 39% on Mo, 37% on S, 25% on Pt", "0.11 (×2): filled, 45% on Mo, 29% on S, 26% on Pt", "2.30: empty, 38% on Mo, 35% on S, 28% on Pt"], "r²SCAN+rVV10 with spin–orbit coupling": ["0.15 (×2): filled", "0.20 (×2): filled", "1.67 (×2): empty"]}, "nearest_atoms": ["Pt 0.00 0.00 2.90", "S 0.00 1.94 1.71", "S -1.68 -0.97 1.71", "S 1.68 -0.97 1.71", "Mo 0.00 0.00 0.15"]}, {"charge": -1, "method": "HSE06", "net_spin_μB": 1, "structure": "One Pt lies 1.35 Å beyond the sheet's outer plane of atoms, in line with a site of Mo along the normal, with 3 S at 2.28 Å and 1 Mo at 2.86 Å.", "largest_moments_μB": ["Pt 0.42", "Mo 0.23"], "Bader_charges_e": ["Pt -0.14"], "one_electron_levels_in_the_gap_eV": {"HSE06": ["0.14: up, filled, 36% on Pt, 33% on S, 32% on Mo", "0.40 (×2): up, filled, 40% on Pt, 31% on Mo, 29% on S", "1.93: up, filled, 37% on Mo, 32% on Pt, 30% on S", "0.41: down, filled, 36% on S, 33% on Mo, 31% on Pt", "0.54 (×2): down, filled, 42% on Pt, 29% on Mo, 29% on S"], "r²SCAN+rVV10 with spin–orbit coupling": ["0.09: filled", "0.18: filled", "0.42: filled", "0.55 (×2): filled", "0.58: filled", "1.52: filled"]}, "charge_correction_eV": 0.84, "nearest_atoms": ["Pt 0.00 0.00 2.99", "S 1.64 -0.95 1.71", "S -1.64 -0.95 1.71", "S 0.00 1.90 1.71", "Mo 0.00 0.00 0.12"]}], "lowest_neutral_shapes_of_the_search": [{"method": "r²SCAN+rVV10, roughly, in the small cell", "above_the_lowest_eV": 0.0, "net_spin_μB": 0, "structure": "One Pt lies 1.22 Å beyond the sheet's outer plane of atoms, in line with a site of Mo along the normal, with 3 S at 2.27 Å and 1 Mo at 2.75 Å."}, {"method": "r²SCAN+rVV10, roughly, in the small cell", "above_the_lowest_eV": 0.31, "net_spin_μB": 0, "structure": "One Pt lies 2.03 Å beyond the sheet's outer plane of atoms, in line with a site of S along the normal, with 1 S at 2.06 Å."}, {"method": "r²SCAN+rVV10, roughly, in the small cell", "above_the_lowest_eV": 0.57, "net_spin_μB": 0, "structure": "One Pt lies 1.49 Å beyond the sheet's outer plane of atoms, in a hollow, with 3 S at 2.33 (×2) and 2.34 Å."}], "run_times": ["r²SCAN+rVV10 single point in our DFT code (48 atoms): 12 s on 4 vCPUs (AMD EPYC).", "r²SCAN+rVV10 rough relaxations of the search, up to eight in turn, in our DFT code, 17 runs (49 atoms): 42 to 1,439 s each on 4 vCPUs (AMD EPYC 9755).", "relaxations with a learned potential, and not DFT (49 atoms): 3 s on one shared H100.", "r²SCAN+rVV10 single point in our DFT code, 7 runs (108 to 109 atoms): 72 to 153 s each on 16 vCPUs (AMD EPYC, AMD EPYC 9755, Intel Xeon, Intel Xeon 6975P-C, Intel Xeon Platinum 8488C).", "r²SCAN+rVV10 relaxation in our DFT code, 11 runs (109 atoms): 80 to 271 s each on 16 vCPUs (AMD EPYC 9755, Intel Xeon 6975P-C, Intel Xeon Platinum 8488C).", "HSE06 single point in our DFT code (108 atoms): 11 s on one H200.", "HSE06 relaxation in our DFT code, 11 runs (109 atoms): 12 to 26 s each on one H100.", "HSE06 search for a lower electronic state in our DFT code, 7 runs (109 atoms): 33 to 65 s each on one H100.", "r²SCAN+rVV10 search for a lower electronic state in our DFT code, 7 runs (109 atoms): 307 to 1,325 s each on 16 vCPUs (AMD EPYC 9755, Intel Xeon 6975P-C).", "screened hybrid single point in our DFT code (108 atoms): 1,983 s on 16 vCPUs (Intel Xeon).", "screened hybrid single point with a search for a lower electronic state in our DFT code, 5 runs (109 atoms): 50 to 105 s each on one H100.", "rev-vdW-DF2 single point in our DFT code (108 atoms): 20 s on 16 vCPUs (AMD EPYC).", "rev-vdW-DF2 relaxation with a search for a lower electronic state in our DFT code, 5 runs (109 atoms): 64 to 283 s each on 16 vCPUs (AMD EPYC 9755, Intel Xeon 6975P-C).", "r²SCAN+rVV10 spin–orbit single point in our DFT code (108 atoms): 14 s on one H100.", "r²SCAN+rVV10 spin–orbit single point with a search for a lower electronic state in our DFT code, 5 runs (109 atoms): 20 to 73 s each on one H100."]}